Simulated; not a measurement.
{"formula": "LiGeSe2", "space_group": "P-1", "property": "point defect", "of": {"defect": "Se vacancy", "site": ["Se", "2i", 0.2438, 0.0181, 0.7482]}, "method": {"name": "DD-RSH-CAM supercell at one k-point, with the atoms held where r²SCAN left them after a search in PBEsol, and corrected for its size", "program": "VASP 6.6.1, with our DFT code for the band gap and the permittivities, and pydefect 0.10.1 for the correction", "known_error": "Seven anion vacancies' levels were 0.2 eV from measured ones on average."}, "notes": ["VASP then ran DD-RSH-CAM on four of the defect's structures and on the perfect cell, with the atoms held. Those are the states that were stable in r²SCAN or might become so, and the hybrid hasn't tested any other charge. The valence-band top is the perfect cell's highest level, moved by r²SCAN's step from its k-point to the true top, and the gap of 2.6 eV is DD-RSH-CAM's by our DFT code. DD-RSH-CAM's share of exact exchange falls from 100% at short range to 17% at long range, which is the inverse of the crystal's electronic permittivity, and is half way between at 0.4 Å.", "Only the nearest neighbours are listed, so longer bonds may be left out.", "The remaining notes are on the crystal's structure and ground state.", "The gap in r²SCAN is typically 20 to 30% too narrow, by our tests."], "caution": "Some of these results are doubtful; see the notes after them.", "structure": {"cell": {"a": 6.873, "b": 8.739, "c": 10.722, "alpha": 74.21, "beta": 76.09, "gamma": 68.93}, "sites": [["Li", "1a", 0, 0, 0], ["Li", "1f", 0.5, 0, 0.5], ["Li", "2i", 0.0093, 0.3525, 0.6913], ["Li", "2i", 0.4697, 0.3136, 0.176], ["Ge", "2i", 0.0405, 0.0275, 0.2948], ["Ge", "2i", 0.0521, 0.742, 0.5962], ["Ge", "2i", 0.0674, 0.616, 0.947], ["Se", "2i", 0.231, 0.3289, 0.4197], ["Se", "2i", 0.2391, 0.1417, 0.0957], ["Se", "2i", 0.2438, 0.0181, 0.7482], ["Se", "2i", 0.2605, 0.6643, 0.0712], ["Se", "2i", 0.2735, 0.5305, 0.7441], ["Se", "2i", 0.2945, 0.7849, 0.3965]], "relaxed_in": "r²SCAN", "starting_structure": "a measured one from the Crystallography Open Database"}, "values": {"host_band_gap_eV": 2.6, "stable_charges": null, "transition_levels": [{"charges": "+2/0", "above_valence_band_eV": null, "below_conduction_band_eV": null}, {"charges": "0/-2", "above_valence_band_eV": null, "below_conduction_band_eV": null}]}, "ground_state": {"method": "r²SCAN", "program": "our DFT code", "energy_above_hull_meV_per_atom": 0, "magnetic_order": "none"}, "notes_on_the_results": {"notes": ["Charges from +2 to −2 were calculated, in a supercell of 72 atoms whose images lie 11.8 Å apart. There, at one mean-value k-point, away from Γ, VASP relaxed 18 defect structures with PBEsol, and then, with r²SCAN, the best at each charge that the defect held. A relaxation stops, often at its first step in the second functional, once it is predicted to gain under 4 meV more in the first or 8 meV in the second, and that gain is counted. One that runs out of steps may have up to 50 meV left. The size correction (after Kumagai and Oba) uses a static permittivity of 11 to 22 by axis. Of three sites it is on the one that is lowest at a charge of 0, by 0.03 and 0.84 eV in PBEsol. Its other charges were started only there, and on another site its levels may differ. Of the six sites that Se has, only three were calculated.", "The study in r²SCAN has these doubts. At a charge of +2, but for the move of the valence-band top to HSE06's, holes are bound hardly more deeply than in the perfect crystal, if at all, and may lie on the host. So that charge isn't counted. A separate search, for the crystal's doping limits, found this defect lower, with a formation energy at the valence-band top of 3.92 eV at a charge of −2, though perhaps on another site. So a stable charge or a level may be missing or wrong here. Whether a charge more positive than 0 is stable isn't known, since that turns on an energy that this method can't give. The hybrid ran only on its structures, so a level beside a charge of +2 isn't settled here either.", "As the Fermi level rises through the gap, the defect's charge seems to go from +2 to 0, then −2. (+2/0) isn't settled, and came out 0.83 eV above the valence-band top and 1.77 eV below the conduction-band bottom. It takes more than one electron at once (negative U), and there the charge +1 lies 0.16 eV higher. (0/−2) isn't settled: at a charge of −1, its hole might trap itself in so polar a crystal, and no distortion that would trap it was calculated. Whatever that state's energy, the charges 0 and −2 cross 2.55 eV above the valence-band top and 0.06 eV below the conduction-band bottom. The charge of 0 may not be stable at all, since the state at a charge of −1 may lie lower.", "Counting from the valence-band top, the study from r²SCAN's energies, in HSE06's gap of 2.1 eV, has (+2/0) at 0.38 eV. That puts (+2/0) 1.68 eV below HSE06's conduction-band bottom. Not all of that study's levels are settled.", "At a charge of 0, its nearest Ge (at first 2.30 Å away) moves about 0.4 Å inwards, and its nearest Li (at first 2.76 Å away) moves about 0.25 Å outwards. At a charge of −2, one Se atom nearby moves 1.1 Å, and then has 1 Ge at 2.29 Å, while one other Se atom moves 0.6 Å towards the site. At a charge of +2, one Ge atom nearby moves 1.2 Å away from the site, and then has 3 Se at 2.33 to 2.50 Å and 1 Ge at 2.35 Å."]}, "run_times": {"this_property": ["Our DFT code, r²SCAN DFPT permittivity and Born charges with their ground state (24 atoms, 30 k-points, further k-points of its own for the field's response): 5.7 min on 16 vCPUs (Intel Xeon).", "Our DFT code, RPA@r²SCAN dielectric matrix at one q-point with its ground state (24 atoms, 2 k-points, 2,382 empty bands, 100 eV screening cutoff): 4.1 min on 16 vCPUs (Intel Xeon).", "Our DFT code, DD-RSH-CAM single point (24 atoms, 18 k-points): 3.0 min on 32 vCPUs (Intel Xeon).", "Our DFT code, DD-RSH-CAM's screened stand-in single point with band energies (24 atoms, 18 k-points, bands at 4 k-points): 4.7 min on 32 vCPUs (Intel Xeon).", "Our DFT code, r²SCAN single point (24 atoms, 18 k-points): 18 s on 4 vCPUs (AMD EPYC).", "Our DFT code, HSE06 single point with band energies (24 atoms, 18 k-points, bands at 4 k-points): 3.5 min on 32 vCPUs (AMD EPYC).", "Our DFT code, r²SCAN single point with band energies (24 atoms, 48 k-points, bands at 4 k-points): 17 s on 16 vCPUs (AMD EPYC).", "Our DFT code, r²SCAN DFPT Γ-point phonons, permittivity and Born charges with their ground state (24 atoms, 30 k-points, further k-points of its own for the field's response): 5.2 min on 16 vCPUs (AMD EPYC).", "Our DFT code, r²SCAN DFPT Γ-point phonons with their ground state (24 atoms, 120 k-points): 8.8 min on 16 vCPUs (AMD EPYC).", "pydefect, finite-size charge corrections, 18 runs: 2 to 4 s each on 4 vCPUs, summing to 49 s.", "Its runs, timed or not, include those on the perfect crystal, and the semilocal search for the defect's structures."]}}